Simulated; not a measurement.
{"material": "amorphous Si₀.₆Al₀.₄O₁.₈ on monolayer MoSe₂", "family": "amorphous insulators on monolayer channels", "design": {"channel": "MoSe2", "host": "Si", "guest": "Al", "share": 0.4, "nitrogen": 0}, "what": "band alignment of amorphous Si₀.₆Al₀.₄O₁.₈ and monolayer MoSe₂, as the mean of 16 stacks", "method": "A stack is periodic, with one perfect trigonal prismatic sheet of 12 formula units between the two faces of a film of the insulator. The film was melted and quenched alone by the learned potential PET-MAD, with every mass set to 25 u, and four hydrogens on each face, which extra anions balance (two H₂O in an oxide). Restraints kept it within 21 Å, the anions apart, and each hydrogen on an anion near its face. That potential, with D3's dispersion, laid the sheet on the film and set the stack's height. Then r²SCAN+rVV10 relaxed its atoms for up to about eight steps at Γ, and r²SCAN at one other k-point lined up the sheet and the film's middle by the potentials at their atoms. The insulator's edges are medians over 6 cells of the glass alone, which PET-MAD quenched and r²SCAN relaxed. They are from PBE0 with 1/ε∞ of exact exchange, in one snapshot of PET-MAD's zero-point and 300 K vibrations. The sheet is cut from the 2H crystal, as r²SCAN+rVV10 relaxes that. Its edges are the free sheet's in HSE06, each moved as spin–orbit coupling moves r²SCAN's. The code is our DFT code, but for the crystal, the spin–orbit shifts and the glass's ε∞, which are VASP's. The optical permittivity is from r²SCAN in VASP.", "check_against_measurements": {"summary": "This method failed its check, against 20 barriers for holes by photoemission on MoS₂ and WS₂ of one or more layers. A change of insulator was 1.31 eV off (root mean square), where 0.5 was allowed and predicting no change gives 1.28. The values were 1.0 eV off, and the worst, one each of TiO₂ and ZnO, 2.5 eV. Three changes of channel on silica were 0.95 eV off, against 0.57. Six conduction edges by internal photoemission were from 0.4 eV too low to 1.4 eV too high. These figures are from before hydrogen was tethered to the anions in the melt. The channel's gap, which the barrier for electrons subtracts, is unchecked, as are the density, the permittivity and the bonds.", "properties": {}}, "caveats": ["The barriers rest on the dipoles of the film's faces, which the potential and the assumed amount of hydrogen set, and the standard errors leave that out. The potential feels no long-range field, and nothing keeps a film unpolarised. So a stack's barriers are for the film's middle, between faces whose own can differ by 2 eV. An insulator that is grown on a sheet may meet it quite differently, and its screening of the sheet's gap isn't included.", "A stack has a gap if r²SCAN gives it over 0.3 eV at its one k-point. The others are averaged in, and the mean is unsound if they are the majority.", "By our own rule, a cell is partly crystallised if its cations' strongest Bragg peak is over half a perfect crystal's. Glassy ones have 0.15 to 0.4 of it, and some lie between.", "The hybrid's gaps of these glasses can miss those of real films by about 2 eV either way. Silica's is 9.9 eV against a measured 8.9 (Afanas'ev and Stesmans, 2000).", "The quick quench leaves defects in some films, such as molecules of water, or silicon with under four anions."], "percent_of_stacks_with_a_gap": 100.0, "channel_gap_ev": 1.799, "values": {"electron_barrier_ev": 2.117, "hole_barrier_ev": 4.793, "insulator_gap_ev": 8.708, "density_g_cm3": 2.327, "optical_permittivity": 2.228}, "standard_errors_of_sampling": {"electron_barrier_ev": 0.192, "hole_barrier_ev": 0.199, "insulator_gap_ev": 0.133, "density_g_cm3": 0.031, "optical_permittivity": 0.021}, "standard_deviation_between_stacks_ev": 0.732, "with_the_glass_edges_from": {"r2scan": {"electron_barrier_ev": 0.984, "hole_barrier_ev": 2.268}, "hse06": {"electron_barrier_ev": 1.22, "hole_barrier_ev": 3.144}, "dielectric_dependent_pbe0_at_rest": {"electron_barrier_ev": 2.225, "hole_barrier_ev": 4.977}}, "partly_crystallised_but_counted_with_the_rest": {"stacks": "0 of 16", "cells_of_the_glass": "0 of 6"}, "estimate_for_four_sheets": {"how": "No such stack was calculated. Four free sheets' edges are placed by the potentials at their outermost sheet's atoms, in the monolayer's line-up. They are from a 6×6 k-mesh, which can widen the gap by about 0.1 eV.", "electron_barrier_ev": 2.156, "hole_barrier_ev": 5.014, "channel_gap_ev": 1.539}, "definitions": "The barrier for holes is the channel's valence edge less the insulator's, and that for electrons is the insulator's conduction edge less the channel's. By our own rule, the glass's valence edge passes over one filled level for every 20 anions, which in oxides usually puts it 0.2 to 0.7 eV under the highest, and with nitrogen can put it further. Its conduction edge passes over up to as many empty levels that are spread over fewer than ten atoms.", "run_times": ["r²SCAN and HSE06 on the channel in our DFT code, 2 runs (3 to 12 atoms): 10 to 58 s each on 16 vCPUs (AMD EPYC).", "melt, quench and vibrations of the glass with PET-MAD, 6 runs (112 atoms): 2,626 to 3,510 s each on 4 vCPUs (AMD EPYC).", "r²SCAN relaxation of the glass in our DFT code, 6 runs (112 atoms): 91 to 248 s each on 16 vCPUs (AMD EPYC, Intel Xeon).", "levels of the glass in our DFT code, once with HSE06 and twice with dielectric-dependent PBE0, 6 runs (112 atoms): 170 to 353 s each on 16 vCPUs (AMD EPYC, Intel Xeon).", "melt and quench of the film with PET-MAD, 16 runs (152 atoms): 1,633 to 2,027 s each on 4 vCPUs (AMD EPYC).", "relaxation of the sheet on the film with PET-MAD and D3, 16 runs (188 atoms): 135 to 854 s each on 4 vCPUs (AMD EPYC, Intel Xeon).", "r²SCAN+rVV10 relaxation of the stack in our DFT code, 16 runs (188 atoms): 65 to 359 s each on 16 vCPUs (AMD EPYC, Intel Xeon)."]}